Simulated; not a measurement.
{"formula": "Li3CrH2O2", "space_group": "Cmmm", "property": "effective masses", "method": {"name": "r²SCAN without spin–orbit coupling or phonons, as the bare bands' conductivity masses, averaged over each edge's carriers at 300 K", "program": "The DFT code and BoltzTraP2 26.3.1", "known_error": "We have no test on magnets or on bands as narrow as its holes', whose masses depend strongly on the functional, and whose real carriers often hop as small polarons."}, "notes": ["A carrier's mass is the harmonic mean over directions.", "The distance to the next band is the least at one k-point, among the states within 0.1 eV of the edge.", "The moments are held in their order, which a real crystal may have lost at 300 K. Another order, even of nearly the same energy, can halve or double a heavy mass.", "Values are capped at 50 mₑ. A heavier mass is only rough, and the interpolation's noise can make it far too light.", "The remaining notes are on the crystal's structure and ground state.", "r²SCAN can choose the wrong magnetic order, or give one to a crystal that really has none."], "caution": "Some of these results are doubtful; see the notes after them.", "values": {"electron_mass_mₑ": 2.1, "electron_masses_by_direction_mₑ": {"along c": 1.4, "along a": 2.9, "along b": 2.9}, "electron_density_of_states_mass_mₑ": 2.1, "effective_density_of_conduction_states_at_300_K_per_cm3": 7.8e+19, "distance_to_the_next_conduction_band_of_its_spin_eV": 0.74, "hole_mass_mₑ": 3.9, "hole_masses_by_direction_mₑ": {"along c": 2.0, "along a": 3.8, "along b": "over 50"}, "hole_density_of_states_mass_mₑ": 9.4, "effective_density_of_valence_states_at_300_K_per_cm3": 7.2e+20, "distance_to_the_next_valence_band_of_its_spin_eV": 0.34}, "structure": {"cell": {"a": 5.75, "b": 7.812, "c": 2.848}, "sites": [["Li", "2a", 0, 0, 0], ["Li", "4f", 0.25, 0.25, 0.5], ["Cr", "2b", 0.5, 0, 0], ["O", "4h", 0.2603, 0, 0.5], ["H", "4i", 0, 0.2717, 0]], "relaxed_in": "r²SCAN", "starting_structure": "a calculated one, made by putting other elements into a structure from the Materials Project or the Crystallography Open Database and relaxing it with the learned potential PET-OMat"}, "ground_state": {"method": "r²SCAN", "program": "dft", "energy_above_hull_meV_per_atom": 0, "magnetic_order": "antiferromagnetic"}, "notes_on_the_results": {"notes": ["Holes: 1.98 mₑ along c, 3.82 along a and 450 along b, with a harmonic mean of 3.90. Their density-of-states mass, with all bands and valleys, is 9.41 mₑ. At the edge's own wavevector, the next band of its spin lies 0.41 eV lower. Among the states within 0.1 eV of the edge, that vertical distance falls to about 0.34 eV.", "The gap of these bands, 2.36 eV, is well under HSE06's, 4.23, but HSE06 can overstate the gaps of such compounds, so either may be the nearer.", "The magnetic cell is twice as large as the crystal's primitive cell. That folds the bands, so the next band can be the same one, brought from another wavevector.", "The remaining notes are on the crystal's structure and ground state.", "Without a U, the gap in r²SCAN of a compound with moments on an open d shell can be several times too narrow."]}, "run_times": {"this_property": ["r²SCAN single point with band energies, 6 runs (16 atoms, 300 k-points, spin-polarised): from 7 s (bands at 1 k-point) to 19 s (bands at 320 k-points) on 16 vCPUs (AMD EPYC), summing to 76 s.", "BoltzTraP2, band interpolation and Boltzmann transport (16 atoms, 8 bands, 395 irreducible k-points): 12 s on 4 vCPUs (AMD EPYC).", "Together these used 21 vCPU-minutes."]}}